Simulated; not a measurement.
{"film": "amorphous In–Zn oxide (In:Zn = 2:1)", "defect": "two H in an oxygen vacancy", "method": "Plane-wave PAW DFT in VASP 6.6.1, with the potentials In_d, Ga_d_GW, Zn, O and H, at 450 eV, in a periodic amorphous cell of about 72 metal atoms, made self-consistent at the one k-point (¼, ¼, ¼). Each run begins with a rough one in PBEsol, which in a charged cell gives a BRMIX warning, as it starts from neutral atoms. Every run is a single point at a structure that r²SCAN relaxed in our DFT code, in a cell that a learned potential had quenched. A defect's structure is a minimum from a search about one site. It needn't be the lowest there, nor its charge the stable one. The cell has one defect for about 100 O, and a uniform background cancels any charge. Its O are matched to the perfect film's by the least movement, which also names any vacant site, and a distance from the defect is from the nearest of that site and its H. r²SCAN and LAK are meta-GGAs, and HSE06 is a screened hybrid. A shift is a core electron's binding energy, as XPS sees it, less its element's mean in the perfect cell. An initial-state shift has no hole, and is that of the depth of r²SCAN's 1s level, for the metals too. A shift with the hole comes from the cost in total energy of taking an electron from one atom's O 1s, In 3d, Ga 2p or Zn 2p shell and out of the cell, while the valence electrons relax, without spin, and the atoms and the other core electrons are held. That cost less the 1s level's depth is set against its mean over eight O, or two atoms of that metal, drawn at random from the perfect cell, and the difference is added to the initial-state shift. A defect's cell is aligned with the perfect one on the levels of the half of the atoms that lie furthest from the defect. The atoms described are any hydroxyl's O, the nearest metal to any H on metal and, where electrons are trapped, the nearby metal or pair of metals whose spheres gain most s electrons in r²SCAN. Beside an H, those must also match the metals that hold the electrons in our DFT code. If that leaves no O or no metal, the most changed one is added, which is that within 4 Å whose 1s level the defect moves most, up or down. In, Ga and Zn count as bonded to O within 2.65, 2.35 and 2.5 Å, and to H within 2.45, 2.2 and 2.25, and H to O within 1.3.", "film's_making": "The film is modelled by 8 cubic, periodic and stoichiometric cells of 168 atoms, with no surface and no hydrogen of their own. A learned potential cooled each from a melt, at 30 K/ps from 1,900 to 700 K, at no pressure. Most compositions were cooled more slowly, but those like this one then tend to crystallise. r²SCAN relaxed the cells to zero pressure, though a cube keeps a shear stress of about 1 GPa, and aged them: it put a vacancy (neutral, and +2) or a proton at each O, or a hydride beside each metal atom, relaxed, undid that and relaxed again, and kept any form that was over 0.04 eV lower with no O–O or metal–metal bond. A wider search can still find lower ones. A sputtered or ALD film isn't made so, and its structure may differ.", "known_errors": "An initial-state shift can have the wrong sign beside a defect: in our first 450 or so defects, r²SCAN's hole added 0.4 to 1.0 eV at a hydroxyl, and took 0.3 to 1.0 eV from a metal with trapped electrons, 0.2 ± 0.1 from a hydride's metal and 0.1 ± 0.2 from an O beside a vacancy. Beside a charged defect that was alone, with no free carriers, the shifts would be roughly 0.2 eV higher for each positive charge and lower for each negative one, which can be 100% of them, and that isn't added. The few drawn atoms leave the zero of the shifts with a hole unsure by about 0.04 eV, or 8% of a shift of 0.5 eV. In five defects' cells, a cutoff of 600 eV or four k-points moved r²SCAN's shifts by at most 0.01 eV, or 2% of their mean size. Between gases, such shifts were within about 5% of those of PySCF with all electrons, though each metal had only two or three gases. No larger cell was tried, and no second code has repeated a film.", "lab_check": "Against hydroxyls' measured O 1s shifts in eight crystalline hydroxides and oxyhydroxides, r²SCAN's were 14% (0.16 eV) off on average, mostly too small, which passes our bar of 25%. LAK's and HSE06's were 12% off. In amorphous InGaZnO₄, ZnGa₂O₄ and ZnAl₂O₄, seven separations of O 1s from a metal's line, less the same in that metal's own oxide, were 92% (0.23 eV) off in r²SCAN, which misses that bar, though the sources themselves scatter by 0.1 to 0.3 eV. The shifts of metal–metal bonds in GaSe and InSe had the right sign and were 33% too small, but are too few for a test. No shift at a vacancy or a hydride was checked.", "series": "XPS shifts: pairs of H in oxygen vacancies in amorphous In–Zn oxide (In:Zn = 2:1)", "cell": {"name": "cell 3, site 109", "atoms_with_no_defect": "In48 Zn24 O96", "side_Å": 13.03, "film's_density_g/cm³": 6.48}, "charge": "+2", "hydrogen_is": "one H on metal and a hydroxyl", "metals_about_the_vacant_site_in_the_perfect_film": "In4", "atoms_within_4_Å_of_the_defect_or_described_below,_by_their_numbers_in_this_cell,_xyz_in_Å": "the vacant site: 0.37 0.16 -0.49; H 167: 0.00 0.00 0.00; H 168: 0.26 -0.20 -3.13; O 131: -0.08 -1.00 -2.64; O 159: 0.86 1.36 -3.48; In 24: -1.40 -0.06 -1.12; In 42: 1.51 0.31 1.72; In 38: 1.68 -1.60 -1.52; Zn 65: -1.10 1.58 -4.05; In 2: 2.64 0.46 -4.15; O 106: 2.21 1.85 0.48; O 84: 1.54 -1.09 -5.35; O 151: 2.40 -1.41 0.46; Zn 70: -0.34 -0.70 -5.86; In 25: 2.18 2.12 -1.53; O 135: -1.52 2.37 0.55; O 73: 0.55 -1.43 2.45; O 140: 2.92 0.10 -1.96; O 102: -1.92 1.60 -2.30; O 162: -2.08 -2.06 -1.11; In 43: -2.04 -2.54 -3.38; O 147: -1.63 0.78 -5.71; O 95: 0.52 1.79 2.83; O 161: 2.41 -2.90 -2.96; In 4: 1.29 -2.95 1.33; O 79: 0.75 -3.37 -0.62; Zn 67: -1.20 3.21 -1.30; O 105: -3.53 0.20 -0.64; O 163: -1.79 -2.04 -5.50; O 152: -3.31 -0.85 -3.40; O 123: 0.71 3.62 -1.80; In 8: -3.33 1.41 1.05; In 30: 1.06 3.55 -3.92; In 9: -0.30 3.47 1.88", "atoms": [{"line": "O 1s of atom 131", "is": "a hydroxyl's O", "neighbours_(and_how_many_O_each_metal_has)": "In at 2.18 Å (5 O), In at 2.22 Å (4 O), In at 2.59 Å (6 O); H at 0.991 Å", "from_the_defect_Å": 0.99, "in_the_perfect_film": "In at 2.13 Å (5 O), In at 2.16 Å (6 O), In at 2.18 Å (6 O)", "moved_from_there_Å": 0.4, "initial-state_shift_in_r²SCAN_eV": 0.84, "of_which_the_change_from_the_perfect_film_eV": 1.67, "shift_with_the_hole_eV": {"r²SCAN": 1.41, "LAK": 1.59, "HSE06": 1.41}}, {"line": "In 3d of atom 24", "is": "the nearest metal to an H on metal", "neighbours": "O at 2.11, 2.12, 2.21 and 2.22 Å; H at 1.79 Å; nearest metal In at 3.24 Å", "from_the_defect_Å": 1.79, "in_the_perfect_film": "O at 2.09, 2.10, 2.11, 2.13 and 2.24 Å; nearest metal In at 3.12 Å", "moved_from_there_Å": 0.35, "initial-state_shift_in_r²SCAN_eV": 0.44, "of_which_the_change_from_the_perfect_film_eV": 0.68, "shift_with_the_hole_eV": {"r²SCAN": 0.27, "LAK": 0.3, "HSE06": 0.29}}], "other_atoms_within_4_Å": {"columns": "the atom (and its neighbours), its distance from the defect in Å, its initial-state shift in r²SCAN, and the change in that from the perfect film, in eV", "rows": ["O 159 (In3Zn) 1.71 -0.13 0.10", "In 42 (5 O and 1 H, was 6 O) 2.31 0.11 0.30", "In 38 (5 O, was 6 O) 2.42 0.32 0.48", "Zn 65 (4 O) 2.42 -0.26 0.21", "In 2 (6 O) 2.68 -0.10 0.17", "O 106 (In3) 2.69 0.04 0.32", "O 84 (In2Zn2) 2.72 0.25 0.13", "O 151 (In3Zn) 2.73 0.30 0.55", "Zn 70 (4 O) 2.84 0.11 0.10", "In 25 (6 O, was 5 O) 2.86 0.44 0.47", "O 135 (In2Zn) 2.87 -0.10 0.08", "O 73 (In2Zn) 2.89 0.21 0.18", "O 140 (In4) 2.93 0.47 0.35", "O 102 (In2Zn2) 2.95 0.27 0.12", "O 162 (In4) 3.13 -0.19 0.20", "In 43 (6 O) 3.28 0.06 0.36", "O 147 (InZn2) 3.35 -0.18 0.07", "O 95 (In3) 3.39 -0.12 0.14", "O 161 (In2Zn, was In3Zn) 3.45 0.09 0.18", "In 4 (4 O) 3.48 0.59 0.20", "O 79 (In4) 3.51 0.47 0.16", "Zn 67 (4 O) 3.52 -0.07 0.03", "O 105 (In4) 3.60 0.20 0.11", "O 163 (In2Zn2) 3.63 0.22 0.11", "O 152 (In4) 3.63 -0.27 0.10", "O 123 (In3Zn) 3.72 0.20 0.07", "In 8 (5 O) 3.76 0.35 -0.01", "In 30 (5 O) 3.92 -0.11 0.19", "In 9 (5 O) 3.96 0.00 0.04"]}, "initial-state_shifts_in_r²SCAN_of_the_cell's_94_O_other_than_a_hydroxyl's": {"mean_change_from_the_perfect_film_of_the_17_within_4_Å_eV": 0.17, "greatest_eV": {"here": 0.75, "at_the_same_sites_in_the_perfect_film": 0.76}, "number_over_+0.8_eV": {"here": 0, "at_the_same_sites_in_the_perfect_film": 0}}, "rough_addition_to_the_shifts_beside_the_defect_if_it_were_alone,_with_no_background_or_free_carriers,_as_a_point_charge_in_the_film's_calculated_static_permittivity_eV": 0.36, "mean_seconds_for_one_hole_on_16_vCPUs,_with_the_last_two_starting_from_r²SCAN's_orbitals": {"the start in PBEsol": 226, "r²SCAN": 421, "LAK": 486, "HSE06": 2179}, "run_times": ["r²SCAN ground state, with core levels and field gradients, in VASP, 2 runs (168 to 169 atoms): 614 to 779 s each on 16 vCPUs (Intel Xeon).", "single points with a core hole in r²SCAN, then LAK, then HSE06, in VASP, 2 runs (169 atoms): 2,470 to 4,157 s each on 16 vCPUs (AMD EPYC).", "LAK ground state, with core levels and field gradients, in VASP (169 atoms): 1,017 s on 16 vCPUs (AMD EPYC).", "HSE06 ground state, with core levels and field gradients, in VASP (169 atoms): 1,711 s on 16 vCPUs (Intel Xeon)."]}